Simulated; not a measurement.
{"material": "amorphous In₆₇Si₁₅Sn₁₀Zn₈ oxide", "nominal_atomic_percent": {"In": 25.92, "O": 61.32, "Si": 5.8, "Sn": 3.87, "Zn": 3.09}, "how_its_cells_were_made": "The learned potential PET-MAD-S 1.6 cooled 6 melts of about 100 atoms (starting temperature 3200 to 3400 K) at 70 to 76 K/ps, with its pressure corrected to DFT's, to 45% of their starting temperature, and then to 300 K in a few ps. VASP, in r²SCAN+rVV10 without spin, then relaxed each glass's atoms and volume at 0 K. Springs kept the hot anions from pairing. So fast a quench leaves more disorder than a real glass has, and the composition may really crystallise or unmix.", "cell": "Number 2 of 6. One cell's values scatter about the glass's.", "atoms_in_the_cell": {"In": 26, "O": 62, "Si": 6, "Sn": 4, "Zn": 3}, "structure": {"method": "A learned potential's quench, last relaxed in r²SCAN+rVV10 by our DFT code.", "cubic_cell_side_angstrom": 10.9, "positions_angstrom": {"In": [[7.36, 2.9, 2.11], [3.84, 6.85, 6.46], [10.63, 2.74, 1.75], [0.61, 9.15, 10.02], [1.46, 5.41, 2.44], [5.37, 2.55, 4.53], [2.34, 0.7, 0.68], [4.31, 3.18, 1.19], [7.94, 0.39, 4.78], [6.49, 8.82, 7.16], [4.47, 9.92, 3.92], [0.46, 10.3, 3.63], [8.98, 5.67, 2.19], [9.54, 8.58, 6.69], [8.45, 8.45, 3.57], [3.11, 3.6, 8.71], [4.53, 5.96, 2.83], [9.12, 5.46, 7.76], [8.75, 0.16, 8.74], [7.49, 2.64, 7.02], [4.31, 9.03, 9.73], [2.26, 1.93, 3.94], [8.22, 3.23, 10.17], [5.25, 1.31, 9.74], [10.85, 2.09, 6.63], [0.78, 7.03, 5.11]], "O": [[0.74, 2.8, 10.85], [6.53, 8.99, 0.19], [10.39, 7.3, 10.04], [5.45, 3.95, 2.89], [9.2, 3.61, 3.11], [9.19, 10.46, 3.18], [5.33, 5.39, 6.87], [0.91, 3.73, 5.64], [4.01, 0.86, 4.81], [2.72, 4.99, 7.18], [9.35, 3.73, 6.5], [10.48, 8.67, 4.67], [2.44, 9.63, 3.25], [6.89, 3.8, 5.31], [6.56, 9.25, 3.0], [6.78, 1.41, 3.42], [5.9, 6.94, 1.69], [0.23, 9.57, 7.68], [10.44, 6.72, 6.79], [4.53, 4.97, 9.69], [8.88, 1.87, 0.85], [9.46, 9.91, 10.57], [7.64, 6.6, 9.57], [3.43, 1.58, 2.25], [3.29, 4.98, 1.45], [9.91, 1.86, 8.98], [3.42, 7.81, 0.3], [4.39, 9.16, 1.97], [5.45, 10.35, 8.35], [4.88, 9.39, 5.89], [0.48, 0.74, 1.96], [7.29, 1.61, 8.96], [2.18, 8.15, 6.31], [9.02, 0.93, 6.57], [2.56, 10.74, 7.03], [2.44, 5.76, 4.8], [3.38, 2.42, 10.39], [10.81, 5.39, 0.99], [0.7, 1.01, 4.95], [2.54, 7.21, 2.63], [8.84, 7.72, 1.57], [7.38, 4.26, 8.44], [1.55, 9.35, 0.97], [5.08, 6.78, 4.66], [4.07, 10.78, 10.71], [10.69, 5.88, 3.68], [6.11, 2.49, 0.37], [7.87, 4.53, 0.87], [1.57, 5.54, 9.78], [9.91, 4.72, 9.51], [4.47, 2.12, 7.87], [2.35, 8.79, 8.85], [7.98, 6.41, 3.96], [5.05, 7.6, 8.27], [3.44, 3.35, 5.09], [7.89, 9.3, 5.56], [6.31, 1.15, 6.07], [1.03, 0.37, 9.91], [8.25, 9.09, 8.38], [7.59, 6.82, 6.83], [1.25, 3.44, 2.93], [1.33, 2.47, 8.22]], "Si": [[0.06, 5.71, 10.28], [5.93, 8.54, 1.66], [2.78, 8.58, 1.75], [0.55, 1.89, 9.55], [1.85, 9.36, 7.4], [2.37, 4.4, 5.71]], "Sn": [[4.47, 0.4, 6.79], [6.03, 5.79, 8.71], [6.69, 5.77, 5.35], [8.38, 8.14, 10.54]], "Zn": [[9.5, 0.09, 1.31], [3.2, 6.03, 10.65], [10.09, 4.26, 4.7]]}}, "density": {"method": "The volume that VASP's r²SCAN+rVV10 gave after the learned potential's quench.", "known_error": "It was 4% from the measured density (root mean square) in 45 oxide glasses and dense films.", "g_per_cm3": 6.18}, "thermal_conductivity": {"method": "Calculated by the harmonic theory of Allen and Feldman, in r²SCAN+rVV10 without spin, by our plane-wave PAW DFT code. That relaxed the cell's atoms again at its volume, to 0.003 eV/Å, and found its force constants by perturbation theory, at 500 eV and Γ. They were interpolated to 4×4×4 wavevectors, with the long-ranged forces of the Born charges. A mode's diffusivity sums its couplings to the others by the heat flux, and we gave that sum's delta function a Gaussian's standard deviation of 1.1 meV, which is four spacings of the lower half of the modes. The modes have Bose–Einstein statistics, and the structure is frozen at every temperature. Anharmonicity, the long free paths of sound waves, any electrons' heat and a film's interfaces are left out.", "known_error": "It usually reads low, and it failed its check on films. For about 55 bulk oxide glasses at room temperature, it gave a median 0.8 of the measured value, and 0.65 to 1.1 for eight in ten. About a quarter of those were measured as diffusivities, which we multiplied by our own heat capacities. For 19 oxide and nitride films the median was 0.8 too, but that range was 0.5 to 1.6, and it predicted the changes between one laboratory's films no better than assuming none. In–Zn and In–Ga–Zn oxides read 0.45 to 0.75, and no oxide of Hf or Zr could be checked. Other temperatures are nearly unchecked, and the cold values can be much lower still, as Si₃N₄'s was at 100 K.", "at_300_k_w_per_m_k": 0.732, "along_x_y_and_z_at_300_k_w_per_m_k": [0.73, 0.725, 0.74], "by_temperature_w_per_m_k": {"100 K": 0.413, "150 K": 0.54, "200 K": 0.628, "250 K": 0.689, "300 K": 0.732, "400 K": 0.784, "500 K": 0.813, "600 K": 0.83}}, "dielectric_response": {"method": "Perturbation theory in r²SCAN+rVV10 by our DFT code, on a shifted 2×2×2 mesh, with the ions' part from the harmonic modes at Γ. One soft mode can dominate that part in a cell.", "known_error": "These weren't themselves checked against measurements. In 356 oxide cells both constants were a median 2% above those of a method in VASP, whose static constant erred by about 25% against measured oxides. That one was 1.6 to 1.8 times too high for five of nine films with much La or Zr, and only 0.4 to 0.6 of the four highest measured constants, those of Nb₂O₅, SrTa₂O₆, LaLuO₃ and a bismuth borate.", "electronic_dielectric_constant": 4.04, "static_dielectric_constant": 14.2, "mean_born_charges_e": {"In": 3.27, "O": -2.05, "Si": 3.33, "Sn": 3.96, "Zn": 2.13}}, "run_times": ["r²SCAN+rVV10 relaxation, perturbation theory with a field and Allen–Feldman sums in our DFT code (101 atoms): 633 s on 16 vCPUs (AMD EPYC)."]}